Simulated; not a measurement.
{"material": "amorphous Ta₇₂Hf₁₅Zr₁₃ oxide", "nominal_atomic_percent": {"Hf": 4.46, "O": 70.24, "Ta": 21.43, "Zr": 3.87}, "how_its_cells_were_made": "The learned potential PET-MAD-S 1.6 cooled 6 melts of about 102 atoms (starting temperature 4200 to 4400 K) at 92 to 97 K/ps, with its pressure corrected to DFT's, to 45% of their starting temperature, and then to 300 K in a few ps. VASP, in r²SCAN+rVV10 without spin, then relaxed each glass's atoms and volume at 0 K. Springs kept the hot anions from pairing. So fast a quench leaves more disorder than a real glass has, and the composition may really crystallise or unmix.", "cell": "Number 1 of 6. One cell's values scatter about the glass's.", "atoms_in_the_cell": {"Hf": 4, "O": 71, "Ta": 22, "Zr": 4}, "structure": {"method": "A learned potential's quench, last relaxed in r²SCAN+rVV10 by our DFT code.", "cubic_cell_side_angstrom": 11.045, "positions_angstrom": {"Hf": [[2.48, 9.63, 0.87], [9.09, 2.9, 7.35], [7.83, 10.7, 2.05], [5.46, 5.12, 3.3]], "O": [[3.99, 2.22, 0.85], [6.06, 5.48, 9.13], [9.01, 3.11, 5.36], [9.95, 0.68, 7.23], [7.45, 6.86, 5.7], [2.3, 6.61, 1.21], [9.49, 7.14, 4.29], [3.23, 6.75, 8.6], [1.78, 8.36, 10.31], [0.54, 7.4, 7.85], [10.24, 4.86, 8.8], [2.3, 5.92, 5.79], [5.65, 2.71, 6.37], [7.71, 1.21, 0.5], [5.24, 1.1, 9.98], [5.83, 0.28, 1.92], [0.16, 2.99, 7.19], [6.33, 2.94, 2.53], [4.32, 6.7, 4.06], [0.25, 1.55, 3.54], [7.3, 7.3, 10.74], [9.87, 2.58, 1.13], [4.32, 0.5, 6.93], [1.84, 1.69, 8.71], [4.14, 9.47, 1.89], [6.47, 10.58, 7.81], [6.96, 6.73, 3.3], [6.01, 5.5, 1.39], [8.97, 9.07, 2.86], [3.06, 8.49, 6.54], [0.69, 8.74, 1.49], [5.1, 9.37, 5.23], [0.18, 9.75, 4.01], [10.07, 2.41, 9.5], [7.69, 1.36, 6.53], [7.7, 2.42, 8.83], [6.62, 3.37, 10.9], [5.03, 5.4, 6.95], [10.53, 5.51, 6.2], [3.76, 9.46, 8.7], [8.34, 7.16, 8.31], [0.95, 5.33, 10.54], [3.93, 5.01, 10.47], [8.59, 9.7, 0.37], [0.65, 3.98, 4.4], [8.32, 1.05, 3.33], [1.73, 0.01, 1.97], [8.17, 4.85, 7.13], [3.8, 4.62, 2.23], [5.86, 8.02, 7.55], [2.13, 3.1, 10.71], [2.13, 4.5, 8.06], [5.7, 0.86, 4.48], [1.1, 4.02, 1.84], [10.2, 7.54, 10.1], [8.23, 9.46, 5.68], [4.29, 2.99, 8.68], [6.93, 4.38, 4.54], [8.66, 4.69, 10.91], [1.54, 0.46, 5.79], [2.86, 9.39, 4.04], [2.61, 2.91, 6.0], [9.38, 4.43, 3.12], [3.38, 0.77, 3.91], [1.23, 7.29, 3.89], [1.12, 10.05, 8.09], [8.84, 9.74, 8.64], [2.74, 0.0, 10.57], [6.6, 9.5, 3.26], [4.51, 3.48, 4.25], [10.45, 6.66, 1.73]], "Ta": [[2.66, 4.75, 0.86], [2.87, 7.53, 4.81], [2.21, 8.31, 8.43], [8.61, 8.48, 10.07], [4.17, 2.07, 5.3], [0.82, 0.68, 7.44], [8.28, 10.62, 7.07], [1.42, 0.09, 3.8], [10.03, 6.35, 7.82], [6.66, 6.33, 7.35], [1.33, 4.31, 6.04], [10.75, 8.09, 3.1], [4.78, 9.64, 7.12], [5.85, 1.98, 1.03], [3.39, 1.67, 10.11], [7.73, 8.14, 4.13], [6.89, 5.41, 10.88], [3.99, 4.96, 8.55], [0.61, 6.99, 0.34], [10.77, 3.23, 2.74], [4.72, 10.31, 3.54], [8.64, 2.74, 10.74]], "Zr": [[0.77, 3.57, 9.29], [7.22, 2.28, 4.47], [8.74, 5.17, 4.88], [5.92, 1.65, 8.05]]}}, "density": {"method": "The volume that VASP's r²SCAN+rVV10 gave after the learned potential's quench.", "known_error": "It was 4% from the measured density (root mean square) in 45 oxide glasses and dense films.", "g_per_cm3": 7.63}, "thermal_conductivity": {"method": "Calculated by the harmonic theory of Allen and Feldman, in r²SCAN+rVV10 without spin, by our plane-wave PAW DFT code. That relaxed the cell's atoms again at its volume, to 0.003 eV/Å, and found its force constants by perturbation theory, at 500 eV and Γ. They were interpolated to 4×4×4 wavevectors, with the long-ranged forces of the Born charges. A mode's diffusivity sums its couplings to the others by the heat flux, and we gave that sum's delta function a Gaussian's standard deviation of 1.1 meV, which is four spacings of the lower half of the modes. The modes have Bose–Einstein statistics, and the structure is frozen at every temperature. Anharmonicity, the long free paths of sound waves, any electrons' heat and a film's interfaces are left out.", "known_error": "It usually reads low, and it failed its check on films. For about 55 bulk oxide glasses at room temperature, it gave a median 0.8 of the measured value, and 0.65 to 1.1 for eight in ten. About a quarter of those were measured as diffusivities, which we multiplied by our own heat capacities. For 19 oxide and nitride films the median was 0.8 too, but that range was 0.5 to 1.6, and it predicted the changes between one laboratory's films no better than assuming none. In–Zn and In–Ga–Zn oxides read 0.45 to 0.75, and no oxide of Hf or Zr could be checked. Other temperatures are nearly unchecked, and the cold values can be much lower still, as Si₃N₄'s was at 100 K.", "at_300_k_w_per_m_k": 0.795, "along_x_y_and_z_at_300_k_w_per_m_k": [0.8, 0.808, 0.778], "by_temperature_w_per_m_k": {"100 K": 0.407, "150 K": 0.557, "200 K": 0.663, "250 K": 0.74, "300 K": 0.795, "400 K": 0.867, "500 K": 0.909, "600 K": 0.935}}, "dielectric_response": {"method": "Perturbation theory in r²SCAN+rVV10 by our DFT code, on a shifted 2×2×2 mesh, with the ions' part from the harmonic modes at Γ. One soft mode can dominate that part in a cell.", "known_error": "These weren't themselves checked against measurements. In 356 oxide cells both constants were a median 2% above those of a method in VASP, whose static constant erred by about 25% against measured oxides. That one was 1.6 to 1.8 times too high for five of nine films with much La or Zr, and only 0.4 to 0.6 of the four highest measured constants, those of Nb₂O₅, SrTa₂O₆, LaLuO₃ and a bismuth borate.", "electronic_dielectric_constant": 4.41, "static_dielectric_constant": 20.9, "mean_born_charges_e": {"Hf": 5.5, "O": -2.53, "Ta": 6.2, "Zr": 5.33}}, "run_times": ["r²SCAN+rVV10 relaxation, perturbation theory with a field and Allen–Feldman sums in our DFT code (101 atoms): 668 s on 16 vCPUs (AMD EPYC)."]}